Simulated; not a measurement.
{"formula": "GaN", "space_group": "P6_3mc", "property": "relaxed structure and ground state", "method": {"name": "BEEF-vdW", "program": "VASP 6.6.1", "in_general": "The crystal is relaxed with density functional theory in VASP, a plane-wave PAW code, using BEEF-vdW, a nonlocal van der Waals functional that was trained on molecules, solids and surfaces, with spin. DFT starts from a learned potential's guess (PET-MAD or PET-OMat) where that lies near the starting structure, and from the starting structure too where the guess goes far. A few collinear magnetic orders are tried wherever a moment survives, and the relaxation keeps the starting symmetry unless such an order lowers it. All this is at 0 K, for perfectly ordered crystals, without zero-point energy, spin–orbit coupling or a Hubbard U. VASP gives the energies, forces and stresses, and our own optimiser moves the atoms and the cell, with the stress corrected for the finite cutoff."}, "structure": {"cell": {"a": 3.23, "c": 5.266}, "sites": [["Ga", "2b", "1/3", "2/3", 0], ["N", "2b", "1/3", "2/3", 0.3766]], "relaxed_in": "BEEF-vdW", "starting_structure": "a calculated one from the Materials Project", "before_relaxation": {"space_group": "P6_3mc", "cell": {"a": 3.189, "c": 5.192}, "sites": [["Ga", "2b", "1/3", "2/3", 0], ["N", "2b", "1/3", "2/3", 0.3768]]}}, "values": {"volume_Å3_per_atom": 11.9, "density_g_per_cm3": 5.84, "formation_energy_eV_per_atom": -0.396, "band_gap_eV": 1.7, "least_direct_gap_eV": 1.7, "magnetic_order": "none"}, "notes_on_the_results": {"notes": ["Relaxed GaN: space group P6_3mc, 4 atoms in the primitive cell, 11.90 Å³ per atom, 5.84 g/cm³", "Neighbours: Ga has 4 N (3 at 1.97 and 1 at 1.98 Å) [GaN₄ tetrahedron]. N has 4 Ga (3 at 1.97 and 1 at 1.98 Å). The shortest Ga–Ga distance is 3.23 Å.", "Formation energy: −0.396 eV per atom, from α-Ga (space group Cmce) and N₂ molecules.", "Magnetism: no moments survive from a start with parallel spins.", "Band gap (BEEF-vdW): 1.70 eV, direct, at Γ."]}, "run_times": {"this_calculation": ["VASP, BEEF-vdW single point, 2 runs (4 atoms): 37 s (486 k-points) and 80 s (144 k-points, spin-polarised, light settings) on 16 vCPUs.", "The learned potential PET-OMat, finite-difference Hessian to precondition DFT's relaxation (4 atoms): 6 s on 4 vCPUs (Intel Xeon).", "VASP, BEEF-vdW relaxation (4 atoms, 144 k-points, 3 steps): 36 s on 16 vCPUs (Intel Xeon).", "VASP, BEEF-vdW single point with band energies (4 atoms, 245 k-points, bands at 128 k-points): 27 s on 16 vCPUs (Intel Xeon).", "Together these used 48 vCPU-minutes."]}}